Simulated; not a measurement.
{"formula": "Si3N4", "space_group": "Fd-3m", "property": "sound speeds, the Debye temperature, and rough estimates of the thermal conductivity", "method": {"name": "Christoffel's equation for sound, starting from the crystal as relaxed in PBEsol", "program": "dft", "run_in": "PBEsol", "by_quantity": ["Debye temperature, longitudinal speed of sound, transverse speed of sound: PBEsol, from the elastic constants"], "in_general": "The elastic constants, from strained cells in the ground state's own method, give the speeds and the Debye temperature. Cahill's model gives the conductivity of a glass, and Slack's formula a rough one for the crystal, with no scattering calculated and the anharmonicity guessed from Poisson's ratio. In our test on 51 measured crystals, with r²SCAN's elastic constants, Slack's was typically off by a factor of 2.6, either way. The ground state's own program gives the stresses. Our own scripts fit the elastic constants to them, and apply the published formulas."}, "structure": {"origin_choice": 2, "cell": {"a": 7.744}, "sites": [["Si", "8a", 0.125, 0.125, 0.125], ["Si", "16d", 0.5, 0.5, 0.5], ["N", "32e", 0.2575, 0.2575, 0.2575]], "relaxed_in": "PBEsol", "starting_structure": "a calculated one from the Open Quantum Materials Database"}, "values": {"longitudinal_sound_speed_of_a_polycrystal_in_km/s": 12.69, "shear_sound_speed_of_a_polycrystal_in_km/s": 7.95, "Debye_mean_of_the_sound_speeds_in_km/s": 8.67, "highest_sound_speed_in_any_direction_in_km/s": 13.67, "lowest_sound_speed_in_any_direction_in_km/s": 6.51, "acoustic_impedance_of_a_polycrystal_in_MRayl": 50.9, "Debye_temperature_from_the_elastic_constants_in_K": 1275, "least_lattice_thermal_conductivity_at_300_K_by_Cahill's_model_in_W/(m_K)": 1.84, "lattice_thermal_conductivity_at_300_K_by_Slack's_formula_in_W/(m_K)": 111.2}, "notes_on_the_results": {"notes": ["Sound, from the elastic constants by the DFT code's PBEsol: in a polycrystal 12.69 km/s lengthwise and 7.95 in shear, from a bulk modulus of 308 GPa, a shear modulus of 254 GPa and a density of 4.01 g/cm³. Its acoustic impedance is 50.9 MRayl.", "The three waves' speeds in km/s are 11.55, 9.09 and 9.09 along a. Over all directions they range from 6.51 to 13.67.", "Debye temperature: 1275 K, from a mean speed of 8.67 km/s, which is over the single crystal's directions and weights the slowest waves most.", "Cahill's model gives 1.84 W/(m K) at 300 K for the conductivity that its lattice would have as a glass, which is roughly the least that it could have.", "Slack's formula gives 110 W/(m K) at 300 K, for 14 atoms in the primitive cell and a Grüneisen parameter of 1.20, which is only guessed from Poisson's ratio, 0.18. No scattering of phonons was calculated."]}, "run_times": {"this_calculation": ["PBEsol relaxation in a fixed cell for the elastic constants, 2 runs (14 atoms, 6×6×6 k-mesh): 10 s (4 steps) and 14 s (3 steps) on 4 vCPUs (AMD EPYC)."]}}